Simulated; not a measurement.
{"formula": "ScTiFe4", "space_group": "F-43m", "property": "vacancy", "of": {"defect": "Ti vacancy", "charge": 0}, "method": {"name": "r²SCAN supercell, relaxed in a fixed cell", "program": "dft", "known_error": "In 25 pure metals the vacancy's energy was 0.3 eV from the measured one on average and up to 1.1 eV off; no alloy or metallic compound was checked, and of magnetic compounds only two oxides, whose O vacancies were 0.3 and 0.9 eV too high."}, "notes": ["It is in a ferrimagnetic supercell of 48 atoms that repeats every 9.8 Å.", "In the compound the chemical potential of Ti is at most its element's, and wherever it is lower, the vacancy costs less by as much.", "The remaining notes are on the crystal's structure and ground state.", "r²SCAN can give a metal moments that are too large, or that the real one lacks, and can choose the wrong order."], "caution": "Some of these results are doubtful; see the notes after them.", "structure": {"cell": {"a": 6.947}, "sites": [["Sc", "4a", 0, 0, 0], ["Ti", "4c", 0.25, 0.25, 0.25], ["Fe", "16e", 0.6251, 0.6251, 0.6251]], "relaxed_in": "r²SCAN", "starting_structure": "a calculated one from the Alexandria database"}, "values": {"formation_energy_with_its_atom_put_in_its_element_eV": 4.26, "the_same_with_no_atom_moved_eV": 4.4, "element_as": "ω-Ti (space group P6/mmm, lower in r²SCAN than its usual form)", "change_of_net_moment_muB": 1.2}, "ground_state": {"method": "r²SCAN", "program": "dft", "energy_above_hull_meV_per_atom": 0, "magnetic_order": "ferrimagnetic"}, "notes_on_the_results": {"notes": ["The energy with no atom moved is rough, since it adds the gain by relaxing as found on the relaxation's coarser k-points.", "Relaxing moves the nearest atoms: 12 Fe by 0.05 Å outwards; 4 Sc by 0.14 Å inwards.", "The final run's finer k-points lowered the vacancy's energy by 0.17 eV, which is included. A learned potential (PET-OMat) gave DFT its first guess, and found no other low minimum by pushing the atoms around this vacancy."]}, "run_times": {"this_property": ["The learned potential PET-OMat, relaxations of a supercell with a vacancy (47 atoms, 1 defect position): 22 s on 16 vCPUs (Intel Xeon).", "r²SCAN relaxation in a fixed cell, 2 runs (3×3×3 k-mesh, spin-polarised, 4 steps): 23 s (47 atoms) and 38 s (48 atoms) on 16 vCPUs (AMD EPYC).", "r²SCAN single point, 2 runs (6 atoms, spin-polarised): 10 s (6×6×6 k-mesh) and 24 s (12×12×12 k-mesh) on 4 vCPUs (Intel Xeon).", "r²SCAN single point, 2 runs (47 atoms, spin-polarised): 32 s (3×3×3 k-mesh) and 75 s (6×6×6 k-mesh) on 16 vCPUs (AMD EPYC).", "Together these used 53 vCPU-minutes.", "Its runs, timed or not, include those on the perfect crystal, but not any shared ones behind its element's energy."]}}